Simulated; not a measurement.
{"formula": "Tl2AcPu3O12", "space_group": "C2/m", "property": "magnetic ordering temperature, exchange couplings and magnons", "method": {"name": "r²SCAN+U (U = 1 eV on Pu) fit to collinear orders' energies, with a classical Monte Carlo", "program": "The DFT code and UppASD 6.0.2", "known_error": "Our tests had too few crystals with such spins to give its error."}, "notes": ["These values belong to the calculated collinear order, which may well not be the real one, and another order would have others.", "The couplings are from the energies of collinear orders, with the relaxed crystal held. 30 runs were made, in cells of up to 36 atoms. The k-meshes have 18 to 36 points.", "The Curie–Weiss temperature is much rougher than an ordering temperature, and can have the wrong sign where couplings compete.", "With a U the couplings and magnons may still be too strong. Classical spins order too low, which can hide that in the temperature.", "An element's sites are numbered as they come in the structure.", "The remaining notes are on the crystal's structure and ground state.", "With spin–orbit coupling a gap in r²SCAN+U is usually too narrow, so it needn't be nearer the real one than the gap without.", "r²SCAN+U can choose the wrong magnetic order, or give one to a crystal that really has none.", "With a U, an order of the f orbitals can distort a crystal far more than it really does."], "caution": "Some of these results are doubtful; see the notes after them.", "values": {"curie_temperature_K": null}, "structure": {"cell": {"a": 11.952, "b": 8.101, "c": 7.114, "beta": 115.81}, "sites": [["Tl", "4i", 0.3826, 0, 0.5961], ["Ac", "2a", 0, 0, 0], ["Pu", "2c", 0, 0, 0.5], ["Pu", "4e", 0.25, 0.25, 0], ["O", "4i", 0.1393, 0, 0.4473], ["O", "4i", 0.2422, 0, 0.1015], ["O", "8j", 0.0701, 0.1734, 0.7381], ["O", "8j", 0.1512, 0.2938, 0.1309]], "relaxed_in": "r²SCAN+U (U = 1 eV on Pu)", "starting_structure": "a calculated one from the Alexandria database"}, "ground_state": {"method": "r²SCAN+U", "program": "dft", "energy_above_hull_meV_per_atom": 158, "magnetic_order": "ferrimagnetic", "kind_of_order_is_decided_in_this_method": false}, "notes_on_the_results": {"notes": ["The fit is too poor for any of the figures below to be given as a value. Such a misfit comes from couplings of more than two spins, from orbitals that are filled differently in different orders, or from longer couplings than could be fitted.", "They are fitted to E = −Σ J e·e over pairs of unit vectors, so a positive J favours parallel spins. There are 7 couplings, out to 7.1 Å, which take in those of longer bonds. Of the couplings, 6 are too small to tell from none, and taken as none. The fit has no separate term for one bond within that reach, at 7.11 Å, so its coupling is either missing or taken in by others. The fit misses the energies by 0.72 meV per spin, where those energies span 4.5 meV per spin. The spins are Pu1 1.0 and Pu2 2.0 μB, by the orders' net moments. Spin–orbit coupling is left out, and the functional describes the f moments of Pu badly, so what follows may be far from the truth.", "The chief couplings in meV, each with the first atom's number of such neighbours and how their spins lie: Pu2–Pu2 −2.32 (2 at 4.05 Å, opposed).", "All of one atom's couplings add up to: Pu1 0.00, Pu2 +4.64 meV. In such a sum each counts as positive where it favours this order. In the model, parallel spins lie 3.1 meV per spin above this order, with the structure held.", "In the model this order is stable against every small turn, so no spiral, canting or other order lies lower.", "In a classical Monte Carlo (UppASD) it orders at 0.51 K, against 18 K in mean field. Its couplings of over a twentieth of the strongest join the spins only into chains. The Monte Carlo's figure then rests on what little holds the order together, and on the shape of the sample that was simulated, so it isn't given as a value. Whether and where the real crystal orders would also depend on quantum fluctuations and on the anisotropy, which is left out. The Curie–Weiss temperature is −16 K for these classical spins. In a ferrimagnet the Curie–Weiss temperature describes only the susceptibility far above the transition, and says little about the transition itself. But the spins that order there have next to no net moment, which lies on others that would order lower, so that is no Curie temperature.", "Magnons, by UppASD's linear spin-wave theory without anisotropy: their band is 4.7 meV wide, and some spins twist almost freely, at least in one direction, so no stiffness is given for the long waves.", "With the same couplings, quantum spins that all had one S would have mean-field and Curie–Weiss temperatures (S + 1)/S times as large as these classical ones. But the model's moments differ in size, and if the real spins do too, no such factor holds.", "The remaining notes are on the crystal's structure and ground state.", "The crystal's relaxation began in space group R-3m with 18 atoms in the primitive cell, and didn't keep that symmetry.", "The ground state's moments on plutonium are the spins alone, without the orbital moments that spin–orbit coupling brings. The real moments on plutonium, and their order, may be quite different, or they may vanish.", "The magnetic order is undecided, since the lowest states are too close to rank with confidence.", "The gap depends on the order: in r²SCAN+U and on the same k-points, another state, with opposed spins and no net moment, has a gap that is 0.05 eV wider."]}, "run_times": {"this_property": ["r²SCAN+U single point, 30 runs (spin-polarised): from 22 s (18 atoms, 36 k-points) to 9.7 min (36 atoms, 18 k-points) on 16 vCPUs, summing to 1.9 h.", "UppASD, classical Heisenberg Monte Carlo temperature scan with the model's ground state and spin waves (3 spins and 2 couplings per cell, supercells of some thousands of spins): 30 s on 16 vCPUs (AMD EPYC).", "Together these used 31 vCPU-hours."]}}